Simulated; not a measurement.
{"formula": "SrNiIn4", "space_group": "Cmcm", "property": "surface energy and work function", "of": {"face": "(0 1 0)", "termination": "half a plane of In, with In at 1.32 Å beneath it as cut"}, "method": {"name": "r²SCAN on a slab", "program": "dft", "known_error": "In our r²SCAN tests, work functions were 0.2 eV too low on average and up to 0.7 (37 faces of 16 crystals), and five elements' mean surface energies within 21% of measurement; compounds' are untested."}, "notes": ["The surface stress is rough: in our test on one face of a metal, it went from 0.8 to 1.9 N/m with the mesh and the thickness.", "The cut leaves half of one plane on each side, and a face that ends in a whole plane can have very different values.", "The cut breaks 18.3 In–In (3.18 to 3.29 Å) and 18.3 Sr–In (3.39 to 3.56 Å) bonds per nm², for the two new faces together.", "The slab is bare and stoichiometric. A learned potential (PET-OMat) chose its cut and starting positions, from which r²SCAN relaxed it. A reconstruction may have been missed, and no other thickness was tried."], "values": {"surface_energy_J_per_m2": 0.78, "work_function_eV": 3.97, "tensile_surface_stress_averaged_over_directions_N_per_m": 0.3, "outer_atoms_move_out_from_slab_middle_A": {"In": -0.24}}, "structure": {"cell": {"a": 4.488, "b": 17.168, "c": 7.316}, "sites": [["Sr", "4c", 0, 0.3797, 0.25], ["Ni", "4c", 0, 0.7256, 0.25], ["In", "4a", 0, 0, 0], ["In", "4c", 0, 0.5769, 0.25], ["In", "8f", 0, 0.1906, 0.0502]], "relaxed_in": "r²SCAN", "starting_structure": "a calculated one from the Materials Project", "slab": {"atoms": 48, "thickness_A": 17.2, "surface_cell": {"a": 7.32, "b": 8.98, "gamma": 90.0}}}, "ground_state": {"method": "r²SCAN", "program": "dft", "energy_above_hull_meV_per_atom": 16, "magnetic_order": "none"}, "notes_on_the_results": {"notes": ["Another cut of this face gives 0.8 J/m², as the mean of its two sides."]}, "run_times": {"this_property": ["The learned potential PET-OMat, first guess at the structure, which DFT may not use (12 atoms): 11 s on 4 vCPUs (AMD EPYC).", "The learned potential PET-OMat, screening and relaxations of candidate slabs, 3 runs (at most 112 atoms): from 36 s (1 face) to 4.6 min (14 faces) on 16 vCPUs (AMD EPYC), summing to 6.1 min.", "r²SCAN relaxation in a fixed cell, 4 runs (cell with vacuum): from 44 s (24 atoms, 45 k-points, 5 steps) to 3.2 min (48 atoms, 20 k-points, 5 steps) on 16 vCPUs (AMD EPYC), summing to 5.9 min.", "r²SCAN single point, 3 runs: from 48 s (48 atoms, 56 k-points, cell with vacuum) to 2.5 min (48 atoms, 35 k-points, cell with vacuum) on 16 vCPUs, summing to 5.0 min.", "r²SCAN single point, 4 runs: from 76 s (12 atoms, 832 k-points) to 6.1 min (60 atoms, 32 k-points, cell with vacuum) on 4 vCPUs, summing to 14 min.", "r²SCAN single point (24 atoms, 448 k-points): 5 s on one H100 GPU.", "Together these used 5.5 vCPU-hours and 5 s of an H100.", "These runs were for 4 cuts of its faces together."]}}